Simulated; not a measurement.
{"formula": "SrO", "space_group": "Fm-3m", "property": "the optical frequencies, with the atoms that move in each", "method": {"name": "lattice dynamics at Γ, starting from the crystal as relaxed in PBE0", "program": "our DFT code", "run_in": "PBE0", "as_run": ["Our DFT code calculated the vibrations at Γ by perturbation theory in PBE0, for the relaxed crystal."], "in_general": "The harmonic frequencies at the zone centre of the primitive cell are calculated in the ground state's own method and magnetic order, for a metal or an insulator. They leave out the longitudinal shift, anharmonicity and the rest of the zone, so they can't show that a crystal is stable. Against 15 or more crystals' measurements, r²SCAN's and HSE06's highest frequency was typically 2 or 3% off, more if soft. Our DFT code gives the force constants, or VASP the forces on displaced atoms, from which our own scripts take them. The scripts impose the crystal's symmetry and the acoustic sum rule, and find the modes."}, "notes": ["Our DFT code calculated the vibrations at Γ by perturbation theory in PBE0, for the relaxed crystal."], "values": {"lowest_optical_vibration_at_Γ_in_cm⁻¹": 209, "highest_vibration_at_Γ_without_the_longitudinal_shift_in_cm⁻¹": 209}, "structure": {"cell": {"a": 5.153}, "sites": [["Sr", "4a", 0, 0, 0], ["O", "4b", 0.5, 0.5, 0.5]], "relaxed_in": "PBE0", "starting_structure": "a measured one from the Crystallography Open Database"}, "notes_on_the_results": {"notes": ["Optical vibrations at Γ in cm⁻¹: 209 (×3). Its kinetic energy is 85% O and 15% Sr. In a polar crystal these are the transverse frequencies.", "Each element's frequency in cm⁻¹, if one of its atoms moved in every primitive cell, all in step, with the other atoms held, as a root mean square over sites and directions: Sr 82 and O 192. That leaves out the forces between an atom and its own copies, the nearest 3.6 Å away, so an atom that moved alone could be far faster. The root mean square of all the frequencies at Γ, with the three acoustic ones as zero, is 148 cm⁻¹."]}, "run_times": {"this_calculation": ["Our DFT code, PBE0 DFPT Γ-point phonons with their ground state (2 atoms, 7×7×7 k-mesh): 18 s on 16 vCPUs (Intel Xeon)."]}}